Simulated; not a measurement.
{"formula": "Ba2EuNbO6", "space_group": "C2/c", "property": "phonon spectrum", "method": {"name": "harmonic phonons by finite displacements in r²SCAN", "program": "The DFT code for the forces and phonopy 4.13 for the interpolation, with our own scripts for the force constants and sums", "known_error": "In our tests of r²SCAN on magnetic insulators, mostly with a U, the highest optical frequency at Γ, without any longitudinal shift, was typically 1% from the measured one and at worst 35% (17 crystals), and the entropy, which lacks the spins' part, up to 22% too low (4)."}, "notes": ["The force constants are from frozen waves at 6 distinct wavevectors, on a superlattice that is at least 12 Å across.", "The LO–TO splitting is from Born charges and ε∞ found by perturbation theory with PBEsol+U, on the crystal as relaxed in PBEsol+U, with a U of 8.8 eV on Eu, so the longitudinal modes and the highest frequency are less sure than the rest.", "The sums over the modes are given whether or not the crystal survives to each temperature, and leave out anharmonicity, thermal expansion and the spins' part.", "An instability between the calculated wavevectors could be missed, as could a weak one to a uniform strain.", "The Debye temperature is that of a Debye spectrum with the same mean frequency, and can lie far from the usual one, which rests on the sound waves.", "The dispersion's lines are in the reciprocal axes of the conventional cell, and run from Γ up to the wave that doubles the primitive cell. A point with * is interpolated, which is least sure for the lowest branches, and can make a real mode imaginary. At ζ = 0 the longitudinal modes have their shift for that direction.", "Wavevectors q are in the reciprocal axes of the conventional cell.", "The remaining notes are on the crystal's structure and ground state.", "The crystal's structure is within 0.1 Å of space group C2/m.", "r²SCAN puts Eu's filled 4f levels too high, which narrows the gap of a compound of divalent Eu or closes it, and its volume can be 5% too small. It also binds trivalent Eu too weakly, by about 0.6 eV for each Eu atom beyond its usual error, in our test against measurement.", "Beside the open 4f shell of trivalent Ce, Eu or Yb, the gap in r²SCAN usually opens at the 4f levels, and was 4 to 8 times too narrow in our tests on five oxides.", "r²SCAN can choose the wrong magnetic order, or give one to a crystal that really has none."], "caution": "The crystal's structure or ground state is in some doubt; see the notes after the results.", "values": {"has_imaginary_modes": false, "highest_frequency_cm-1": 773, "optical_frequencies_at_gamma_cm-1": [46, 54, 64, 66, 71, 76, 81, 82, 93, 98, 99, 99, 105, 105, 119, 129, 132, 144, 151, 158, 158, 158, 165, 168, 170, 171, 183, 193, 197, 200, 231, 235, 253, 287, 288, 289, 290, 291, 344, 348, 362, 368, 377, 402, 403, 437, 444, 474, 474, 485, 487, 493, 505, 506, 685, 754, 773], "frequencies_at_zone_boundary_cm-1": {"q = (1, 0, 0)": [39, 57, 67, 68, 68, 72, 74, 80, 81, 83, 88, 101, 103, 104, 105, 111, 114, 120, 134, 144, 147, 160, 168, 172, 172, 181, 181, 186, 188, 199, 199, 213, 224, 235, 240, 251, 288, 289, 322, 324, 330, 338, 341, 348, 402, 406, 407, 411, 439, 444, 462, 464, 479, 495, 505, 507, 663, 683, 754, 759], "q = (0, 0, 1/2)": [42, 42, 50, 50, 74, 74, 81, 81, 87, 87, 88, 88, 93, 93, 97, 97, 112, 112, 117, 117, 125, 125, 163, 163, 168, 168, 175, 175, 178, 178, 215, 215, 226, 226, 244, 244, 285, 285, 286, 286, 355, 355, 363, 363, 387, 387, 394, 394, 453, 453, 458, 458, 500, 500, 501, 501, 669, 669, 765, 765], "q = (1, 0, 1/2)": [57, 57, 70, 70, 73, 73, 76, 76, 83, 83, 86, 86, 104, 104, 121, 121, 130, 130, 144, 144, 147, 147, 155, 155, 169, 169, 185, 185, 191, 191, 212, 212, 240, 240, 244, 244, 304, 304, 306, 306, 333, 333, 348, 348, 404, 404, 407, 407, 453, 453, 457, 457, 489, 489, 501, 501, 672, 672, 756, 756], "q = (1/2, 1/2, 0)": [61, 62, 69, 70, 75, 76, 80, 80, 83, 83, 85, 86, 116, 118, 122, 125, 132, 133, 142, 143, 155, 157, 160, 161, 169, 173, 175, 176, 199, 201, 220, 220, 228, 229, 238, 241, 303, 305, 306, 308, 334, 336, 343, 346, 400, 402, 402, 405, 448, 449, 458, 459, 489, 493, 501, 501, 674, 675, 755, 755], "q = (1/2, 1/2, 1/2)": [63, 68, 70, 71, 74, 76, 76, 79, 79, 84, 86, 95, 101, 102, 113, 115, 120, 132, 134, 145, 153, 161, 167, 170, 173, 185, 189, 194, 196, 199, 200, 208, 216, 232, 240, 242, 287, 296, 323, 324, 328, 333, 341, 355, 392, 392, 409, 410, 435, 451, 464, 468, 471, 491, 504, 510, 667, 683, 753, 757]}, "dispersion_cm-1": {"(ζ, 0, 0)": {"ζ = 0": [0, 0, 0, 46, 54, 64, 66, 71, 76, 81, 82, 93, 98, 99, 99, 105, 107, 125, 129, 132, 143, 151, 157, 158, 159, 165, 170, 170, 183, 193, 197, 200, 231, 235, 242, 253, 287, 289, 290, 291, 344, 348, 362, 368, 377, 380, 401, 403, 437, 444, 474, 479, 487, 493, 505, 506, 663, 685, 754, 773], "ζ = 1/2*": [37, 48, 53, 68, 72, 73, 78, 79, 80, 89, 89, 91, 95, 103, 112, 113, 114, 116, 122, 131, 137, 142, 158, 162, 171, 171, 176, 181, 192, 195, 205, 220, 229, 231, 241, 244, 283, 285, 303, 305, 338, 343, 354, 361, 391, 394, 405, 407, 444, 452, 453, 459, 489, 499, 501, 503, 669, 678, 758, 767], "ζ = 1": [39, 57, 67, 68, 68, 72, 74, 80, 81, 83, 88, 101, 103, 104, 105, 111, 114, 120, 134, 144, 147, 160, 168, 172, 172, 181, 181, 186, 188, 199, 199, 213, 224, 235, 240, 251, 288, 289, 322, 324, 330, 338, 341, 348, 402, 406, 407, 411, 439, 444, 462, 464, 479, 495, 505, 507, 663, 683, 754, 759]}, "(0, ζ, 0)": {"ζ = 0": [0, 0, 0, 46, 54, 64, 66, 71, 76, 81, 82, 93, 99, 99, 105, 105, 119, 120, 129, 132, 143, 151, 158, 158, 165, 168, 170, 171, 181, 192, 195, 197, 231, 235, 239, 253, 288, 289, 290, 291, 344, 347, 362, 366, 368, 377, 401, 403, 437, 444, 474, 485, 487, 493, 505, 506, 660, 685, 754, 773], "ζ = 1/2*": [61, 65, 70, 72, 74, 75, 76, 79, 81, 81, 91, 97, 105, 113, 114, 123, 128, 135, 139, 143, 154, 159, 162, 167, 174, 185, 189, 191, 192, 196, 214, 221, 230, 231, 235, 240, 288, 302, 307, 324, 327, 332, 336, 361, 391, 396, 408, 408, 453, 462, 466, 467, 472, 472, 502, 508, 668, 683, 750, 756], "ζ = 1": [39, 57, 67, 68, 68, 72, 74, 80, 81, 83, 88, 101, 103, 104, 105, 111, 114, 120, 134, 144, 147, 160, 168, 172, 172, 181, 181, 186, 188, 199, 199, 213, 224, 235, 240, 251, 288, 289, 322, 324, 330, 338, 341, 348, 402, 406, 407, 411, 439, 444, 462, 464, 479, 495, 505, 507, 663, 683, 754, 759]}, "(0, 0, ζ)": {"ζ = 0": [0, 0, 0, 46, 54, 64, 66, 71, 76, 81, 82, 93, 98, 99, 99, 105, 112, 124, 129, 132, 143, 151, 157, 158, 164, 165, 170, 170, 183, 193, 197, 200, 225, 235, 244, 253, 287, 288, 290, 291, 344, 348, 362, 368, 377, 382, 401, 403, 437, 444, 474, 477, 487, 493, 505, 506, 663, 685, 754, 773], "ζ = 1/4*": [21, 27, 48, 57, 61, 62, 63, 74, 80, 82, 88, 90, 95, 95, 102, 105, 114, 116, 119, 130, 134, 143, 160, 161, 164, 165, 169, 172, 182, 185, 203, 212, 227, 230, 243, 251, 286, 286, 287, 288, 348, 353, 360, 368, 379, 386, 397, 401, 441, 448, 468, 468, 493, 497, 504, 504, 664, 679, 758, 771], "ζ = 1/2": [42, 42, 50, 50, 74, 74, 81, 81, 87, 87, 88, 88, 93, 93, 97, 97, 112, 112, 117, 117, 125, 125, 163, 163, 168, 168, 175, 175, 178, 178, 215, 215, 226, 226, 244, 244, 285, 285, 286, 286, 355, 355, 363, 363, 387, 387, 394, 394, 453, 453, 458, 458, 500, 500, 501, 501, 669, 669, 765, 765]}}, "density_of_states": {"bin_width_cm-1": 40, "percent_of_modes": [1, 13, 14, 11, 12, 8, 2, 6, 6, 4, 4, 7, 6, 0, 0, 0, 3, 0, 2, 1]}, "mean_frequency_cm-1": 263, "mean_frequency_by_element_cm-1": {"Ba": 92, "Eu": 147, "Nb": 244, "O": 342}, "debye_temperature_of_the_mean_frequency_K": 504, "widest_gap_cm-1": 149, "branch_groups": [{"branches": 36, "range_cm-1": [0, 260], "kinetic_energy_percent": {"O": 43, "Ba": 33, "Eu": 16}}, {"branches": 12, "range_cm-1": [278, 411], "kinetic_energy_percent": {"O": 74, "Nb": 23}}, {"branches": 8, "range_cm-1": [434, 510], "kinetic_energy_percent": {"O": 98}}, {"branches": 2, "range_cm-1": [659, 685], "kinetic_energy_percent": {"O": 94}}, {"branches": 2, "range_cm-1": [750, 773], "kinetic_energy_percent": {"O": 99}}], "zero_point_energy_meV_per_atom": 48.9, "vibrational_free_energy_meV_per_atom": {"50 K": 48, "100 K": 45, "200 K": 30, "298 K": 6, "600 K": -107, "1000 K": -314}, "vibrational_entropy_J_per_K_mol_atoms": {"50 K": 2.9, "100 K": 9.0, "200 K": 19.5, "298 K": 27.4, "600 K": 43.3, "1000 K": 55.6}, "isochoric_heat_capacity_J_per_K_mol_atoms": {"50 K": 5.8, "100 K": 11.9, "200 K": 18.3, "298 K": 21.2, "600 K": 23.8, "1000 K": 24.5}, "isochoric_specific_heat_at_298_K_J_per_g_K": 0.344, "mean_on_site_force_constant_N_per_m": {"Ba": 87, "Eu": 235, "Nb": 395, "O": 142}, "rms_displacement_along_one_axis_at_298_K_Å": {"Ba": 0.095, "Eu": 0.066, "Nb": 0.061, "O": 0.115}, "rms_displacement_along_one_axis_at_0_K_Å": {"Ba": 0.039, "Eu": 0.03, "Nb": 0.031, "O": 0.066}, "rms_displacement_by_axis_at_298_K_Å": {"Ba": {"a": 0.093, "b": 0.1, "c": 0.092}, "Eu": {"a": 0.066, "b": 0.068, "c": 0.065}, "Nb": {"a": 0.061, "b": 0.063, "c": 0.061}, "O": {"a": 0.111, "b": 0.123, "c": 0.111}}}, "structure": {"cell": {"a": 10.459, "b": 6, "c": 10.416, "beta": 108.93}, "sites": [["Ba", "8f", 0.1231, 0.2493, 0.6243], ["Eu", "4c", 0.25, 0.25, 0], ["Nb", "4e", 0, 0.249, 0.25], ["O", "8f", 0.1007, 0.0141, 0.3802], ["O", "8f", 0.1019, 0.484, 0.3788], ["O", "8f", 0.1428, 0.2468, 0.1606]], "relaxed_in": "r²SCAN", "starting_structure": "a calculated one from the Materials Project"}, "ground_state": {"method": "r²SCAN", "program": "dft", "energy_above_hull_meV_per_atom": 0, "magnetic_order": "ferromagnetic", "kind_of_order_is_decided_in_this_method": false}, "notes_on_the_results": {"notes": ["The optical frequencies at Γ are without the shift of the longitudinal modes, which takes none above the highest.", "The zone's boundary is listed only where a wave doubles the cell. The softest mode there has 52% of its kinetic energy on Ba and 48% on O. O moves furthest.", "The forces are those of its calculated ferromagnetic order at 0 K.", "The remaining notes are on the crystal's structure and ground state.", "The crystal's relaxation began in space group I4/m with 10 atoms in the primitive cell, and didn't keep that symmetry.", "Its Eu has a moment of about 6 μB, which marks it as trivalent, or nearly so. The real trivalent ion has no moment in its ground state, since its orbital moment, which is left out here, cancels its spin. r²SCAN also puts its one empty majority-spin 4f level at or just above the Fermi level, which closes any real gap or makes it far too narrow."]}, "run_times": {"this_property": ["r²SCAN single point, 145 runs (spin-polarised): from 50 s (20 atoms, 192 k-points) to 3.5 min (40 atoms, 96 k-points) on 16 vCPUs, summing to 5.6 h.", "PBEsol+U single point, 4 runs (20 atoms, spin-polarised): from 25 s (24 k-points, light settings) to 81 s (32 k-points) on 4 vCPUs, summing to 3.1 min.", "PBEsol+U search for the lowest filling of the orbitals, 2 runs (20 atoms, 12 k-points, spin-polarised, light settings): 37 s to 4.7 min each on 4 vCPUs (Intel Xeon 6975P-C).", "PBEsol+U relaxation (20 atoms, 32 k-points, spin-polarised, 6 steps): 1.9 min on 4 vCPUs (Intel Xeon 6975P-C).", "PBEsol+U relaxation (20 atoms, 140 k-points, spin-polarised, 2 steps): 6 s on one H100 GPU.", "PBEsol+U single point with band energies (20 atoms, 140 k-points, bands at 146 k-points, spin-polarised): 92 s on 16 vCPUs (Intel Xeon).", "PBEsol+U single point with band energies, 2 runs (20 atoms, 140 k-points, spin-polarised): 4 s (bands at 15 k-points) and 4 s (bands at 52 k-points) on one H100 GPU.", "PBEsol+U DFPT permittivity and Born charges with their ground state (20 atoms, 32 k-points, 144-point k-mesh for the field's response in a reduced basis, spin-polarised): 2.4 min on one H100 GPU.", "phonopy, phonon spectrum and thermal properties from given force constants (20 atoms): 10 s on 4 vCPUs (AMD EPYC).", "phonopy, phonon density of states from given force constants (20 atoms): 5 s on 4 vCPUs (AMD EPYC).", "phonopy, phonon dispersion from given force constants (20 atoms): 2 s on 4 vCPUs (AMD EPYC).", "Together these used 90 vCPU-hours and 2.6 min of an H100."]}}